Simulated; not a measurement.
{"formula": "Y5Ag2Ga2", "space_group": "Cmce", "property": "electric field gradients and quadrupole couplings", "method": {"name": "r²SCAN", "program": "dft", "known_error": "In our tests on 74 crystals, 83 quadrupole couplings of various elements lay typically 10% from the measured ones, and within 25% four times in five, though small ones can be far off."}, "notes": ["The gradients are for atoms at rest. Vzz is the tensor's principal value of largest size. A coupling is the size of eQVzz/h, for the isotope's tabulated quadrupole moment Q (Stone, IAEA, INDC(NDS)-0833, 2021). A site's number counts its element's sites in the structure's order."], "caution": "Some of these results are doubtful; see the notes after them.", "structure": {"cell": {"a": 15.901, "b": 7.585, "c": 7.594}, "sites": [["Y", "4a", 0, 0, 0], ["Y", "16g", 0.1349, 0.1808, 0.325], ["Ag", "8d", 0.212, 0, 0], ["Ga", "8f", 0, 0.1189, 0.6195]], "relaxed_in": "r²SCAN", "starting_structure": "a calculated one from the Alexandria database"}, "values": {"sites": {"Y1": {"Vzz_1e21_V_per_m2": 4.32, "asymmetry": 0.09}, "Y2": {"Vzz_1e21_V_per_m2": 1.67, "asymmetry": 0.7}, "Ag": {"Vzz_1e21_V_per_m2": -7.3, "asymmetry": 0.33}, "Ga": {"Vzz_1e21_V_per_m2": 3.02, "asymmetry": 0.96, "Vzz_axis": "towards a neighbouring Ga", "isotope": "69Ga", "quadrupole_coupling_size_MHz": 12.5, "highest_NQR_line_MHz": 7.14}}}, "ground_state": {"method": "r²SCAN", "program": "dft", "energy_above_hull_meV_per_atom": 52, "magnetic_order": "none"}, "notes_on_the_results": {"notes": ["By Löwdin's projections, Ga's p orbital along the axis of Vzz holds 0.81 electrons, and the two across it 0.99 each on average. These counts move charge from anions to cations, so they compare only between sites with like neighbours, and to about 0.03 electron. In our tests an imbalance of under 0.2 electron followed the gradient poorly.", "At Y1, Y2 and Ag, a coarser mesh of k-points may change the gradient by up to a quarter, or by 0.04 × 10²¹ V/m² where it is small.", "Where the asymmetry is near 1, Vzz's sign and axis say little."]}, "run_times": {"this_property": ["r²SCAN single point with electric field gradients, 2 runs (18 atoms): 18 s (200 k-points) and 35 s (400 k-points) on 16 vCPUs (Intel Xeon).", "r²SCAN single point (18 atoms, 200 k-points): 51 s on 16 vCPUs (Intel Xeon).", "Together these used 28 vCPU-minutes."]}}